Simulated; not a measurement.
{"formula": "TlSnPS4", "space_group": "Pna2_1", "property": "refractive index and optical absorption", "method": {"name": "r²SCAN+rVV10 by independent particles, moved to HSE06's gap, without excitons, local fields, phonons or spin–orbit coupling", "program": "dft", "known_error": "In our tests on 54 crystals with direct gaps over 1.2 eV, it missed the refractive index measured below the gap by 3% on average, while Abbe numbers were about a quarter too high, and absorption near the edge was often only half the measured."}, "notes": ["If p, d or f levels of Tl form a band edge, spin–orbit coupling mixes them, which can brighten a weak or forbidden transition, though not one that parity forbids.", "The onsets share the error of HSE06's gap. In our tests on 150 semiconductors to which it gave 1 to 4 eV, HSE06 missed the measured gap by 0.3 eV on average, and was up to about 1 eV too narrow in ionic ones.", "The remaining notes are on the crystal's structure and ground state.", "The gap in r²SCAN+rVV10 is typically 20 to 30% too narrow, by our tests.", "With spin–orbit coupling a gap in r²SCAN+rVV10 is usually too narrow, so it needn't be nearer the real one than the gap without."], "caution": "Some of these results are doubtful; see the notes after them.", "values": {"refractive_index_at_long_wavelengths": 2.71, "electronic_permittivity": 7.34, "refractive_index_at_589_nm": 2.99, "refractive_index_at_589_nm_by_polarisation": {"along a": 2.97, "along b": 3.02, "along c": 2.96}, "birefringence_at_long_wavelengths": 0.052, "birefringence_at_589_nm": 0.056, "abbe_number": null, "onset_of_direct_absorption_at_1_per_μm_eV": 2.51, "onset_above_band_gap_eV": 0.29, "onset_of_direct_absorption_at_10_per_μm_eV": 2.97, "direct_absorption_at_589_nm_per_μm": 0, "efficiency_of_an_ideal_solar_cell_0.5_μm_thick_by_direct_absorption_percent": 11.7}, "structure": {"cell": {"a": 11.819, "b": 8.809, "c": 6.629}, "sites": [["Tl", "4a", 0.1038, 0.1349, 0], ["Sn", "4a", 0.1312, 0.6176, 0.0454], ["P", "4a", 0.1588, 0.3729, 0.4798], ["S", "4a", 0.0463, 0.1947, 0.4943], ["S", "4a", 0.07, 0.5736, 0.4576], ["S", "4a", 0.2374, 0.849, 0.7389], ["S", "4a", 0.2426, 0.8706, 0.2331]], "relaxed_in": "r²SCAN+rVV10", "starting_structure": "a calculated one from the Materials Project"}, "ground_state": {"method": "r²SCAN+rVV10", "program": "dft", "energy_above_hull_meV_per_atom": 2, "magnetic_order": "none"}, "notes_on_the_results": {"notes": ["Every transition is moved up by 0.47 eV, which makes the least direct gap 2.22 eV, as in HSE06. That is also its band gap.", "The transition across r²SCAN+rVV10's least direct gap, at Γ, is forbidden or nearly so: its Kane energy 2|p|²/m is under 0.01 eV. The first transition at that point whose mean Kane energy is 1 eV or more lies 0.40 eV higher.", "The polarisations' onsets lie close together: their spread, from where one reaches 1 per μm to where all do, is 0.06 eV.", "Up to 9 eV, the mean ε₂, smoothed, has a peak of 12 at 4.9 eV.", "The mean index rises by 0.3998 from 656 to 486 nm, for an Abbe number of 5.0, which doesn't count, since the crystal absorbs at or near those wavelengths.", "Sunlight (AM1.5G) offers 10.3 mA/cm² above the band gap of 2.22 eV, of which a film 500 nm thick on a mirror, with no reflection at its front, absorbs 6.6. With only the radiative loss of a perfect absorber with that gap, a film's efficiency would be 11.7%.", "Spin–orbit coupling, which is left out, narrows the least direct gap by 0.14 eV, and may move the onsets by as much. The absorption at 589 nm could then be much stronger."]}, "run_times": {"this_property": ["HSE06 single point with band energies (28 atoms, 18 k-points, bands at 5 k-points): 77 s on 32 vCPUs (AMD EPYC).", "r²SCAN+rVV10 single point with independent-particle optics, 2 runs (28 atoms, 36 k-points): 40 s (1 k-point for the optics, 49 empty bands) and 6.0 min (126 empty bands) on 16 vCPUs (AMD EPYC).", "Together these used 2.5 vCPU-hours."]}}